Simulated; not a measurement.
{"formula": "KAgCr2O7", "space_group": "Pnma", "property": "Bader charges", "method": {"name": "r²SCAN, with Bader's analysis of the density", "program": "our DFT code", "known_error": "In our tests on over 100 crystals, our DFT code's and VASP's mean charges of an element differed by 0.01 e in the median, and by about 0.3 e at most, in perchlorates, where our DFT code's match a calculation with all the electrons."}, "notes": ["Sites are numbered by element in the order of the structure's list, and are given only where an element's atoms differ by 0.05 e or more.", "A Bader charge is not an oxidation state: in a salt it's usually smaller, and in an alloy it also counts how the atoms share the space.", "Our own script averages the atoms' charges, and gives any maximum of the density on a bond between two like atoms of a non-metal or metalloid to those atoms.", "The remaining notes are on the crystal's structure and ground state.", "The gap in r²SCAN is typically 20 to 30% too narrow, by our tests."], "structure": {"cell": {"a": 15.179, "b": 5.82, "c": 7.446}, "sites": [["K", "4c", 0.2106, 0.25, 0.1455], ["Ag", "4c", 0.4512, 0.25, 0.3437], ["Cr", "4c", 0.1462, 0.25, 0.6766], ["Cr", "4c", 0.4425, 0.25, 0.8064], ["O", "4c", 0.0418, 0.25, 0.5725], ["O", "4c", 0.223, 0.25, 0.5305], ["O", "4c", 0.3615, 0.25, 0.9424], ["O", "8d", 0.057, 0.5208, 0.1794], ["O", "8d", 0.1513, 0.0223, 0.8033]], "relaxed_in": "r²SCAN", "starting_structure": "a measured one from the Crystallography Open Database"}, "values": {"mean_charges_e": {"K": 0.9, "Ag": 0.92, "Cr": 2.16, "O": -0.88}, "charges_of_unlike_sites_e": {"O1": -0.99, "O2": -0.81, "O3": -0.82, "O4": -0.89, "O5": -0.88}, "mean_basin_volumes_Å3": {"K": 19.4, "Ag": 17.9, "Cr": 7.3, "O": 16.1}}, "ground_state": {"method": "r²SCAN", "program": "our DFT code", "energy_above_hull_meV_per_atom": 0, "magnetic_order": "none"}, "run_times": {"this_property": ["Our DFT code, r²SCAN single point with Bader charges (44 atoms, 60 k-points): 40 s on 16 vCPUs (AMD EPYC)."]}}